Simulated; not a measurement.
{"formula": "Ca2TeAt2", "space_group": "P-3m1", "property": "effective masses", "method": {"name": "r²SCAN+rVV10 without spin–orbit coupling or phonons, as the bare bands' conductivity masses, averaged over each edge's carriers at 300 K", "program": "The DFT code and BoltzTraP2 26.3.1", "known_error": "Without spin–orbit coupling, masses in compounds of Tl, Pb, Bi, Po or At can be far off, and in our tests on two lead chalcogenides were about four times the measured ones or more."}, "notes": ["A carrier's mass is the harmonic mean over directions.", "The distance to the next band is the least at one k-point, among the states within 0.1 eV of the edge.", "Spin–orbit coupling on its heavy atoms can change the masses markedly.", "The remaining notes are on the crystal's structure and ground state.", "Nearly all the compounds of At from which the hull is built are copies of like elements' compounds, so a missing competing phase is likelier than usual.", "Spin–orbit coupling, left out unless a result names it, is strong in At. In our r²SCAN tests it raised four astatides' formation energies by 0.2 eV per At atom, lowered KAtF₄'s by as much, and narrowed the astatides' gaps by up to 0.9 eV.", "The gap in r²SCAN+rVV10 is typically 20 to 30% too narrow, by our tests.", "With spin–orbit coupling a gap in r²SCAN+rVV10 is usually too narrow, so it needn't be nearer the real one than the gap without."], "structure": {"cell": {"a": 4.516, "c": 10.926}, "sites": [["Ca", "2d", "1/3", "2/3", 0.1671], ["Te", "1a", 0, 0, 0], ["At", "2d", "1/3", "2/3", 0.6603]], "relaxed_in": "r²SCAN+rVV10", "starting_structure": "a guess, made by putting other elements into another crystal's structure, with its cell estimated from like compounds, by learned potentials and a fit to DFT's volumes"}, "values": {"electron_mass_mₑ": 0.55, "electron_masses_by_direction_mₑ": {"in the ab plane": 0.45, "along c": 0.98}, "electron_density_of_states_mass_mₑ": 1.4, "effective_density_of_conduction_states_at_300_K_per_cm3": 4.3e+19, "conduction_bottom_at": "M", "distance_to_the_next_conduction_band_eV": 1.37, "hole_mass_mₑ": 0.96, "hole_masses_by_direction_mₑ": {"in the ab plane": 0.94, "along c": 1.0}, "hole_density_of_states_mass_mₑ": 1.4, "effective_density_of_valence_states_at_300_K_per_cm3": 4e+19, "valence_top_at": "Γ", "distance_to_the_next_valence_band_eV": 0.0}, "ground_state": {"method": "r²SCAN+rVV10", "program": "dft", "energy_above_hull_meV_per_atom": 2, "magnetic_order": "none"}, "notes_on_the_results": {"notes": ["The remaining notes are on the crystal's structure and ground state.", "The crystal's relaxation began in space group C2/m with 5 atoms in the primitive cell, and ended within 0.03 Å of the higher symmetry of space group P-3m1."]}, "run_times": {"this_property": ["r²SCAN+rVV10 single point with band energies, 2 runs (5 atoms, 50 k-points): 21 s (bands at 34 k-points) and 26 s (bands at 70 k-points) on 4 vCPUs (Intel Xeon).", "r²SCAN+rVV10 single point with band energies, 4 runs (5 atoms, 50 k-points): from 8 s (bands at 296 k-points) to 23 s (bands at 320 k-points) on 16 vCPUs, summing to 60 s.", "BoltzTraP2, band interpolation and Boltzmann transport (5 atoms, 4 bands, 618 irreducible k-points): 25 s on 4 vCPUs (AMD EPYC).", "Together these used 21 vCPU-minutes."]}}